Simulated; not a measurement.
{"formula": "Hf3Cu2In3", "space_group": "P-62m", "property": "optical response and colour of a metal", "method": {"name": "r²SCAN", "program": "dft", "known_error": "In our tests on 21 metals, its reflectance near 633 nm missed the measured one by 4 percentage points in the median, but by 19 to 28 in copper, TiN and AuAl₂, and in an earlier test by 38 in VN."}, "notes": ["The spectrum is that of independent particles, without local fields or spin–orbit coupling. The free electrons' damping isn't calculated, but taken as 0.1 eV. The transitions between bands are smeared by 0.1 eV, and their lifetimes, which would smooth peaks and dips, are left out.", "A reflectance is a flat surface's at normal incidence, and the colour is that of its mirror reflection in daylight. They and ε are means over polarisations. The film is free-standing and has that mean ε, and the sunlight is AM1.5G. The sphere is far smaller than the wavelength, and a value for a range is a mean over photon energy.", "r²SCAN puts the filled d bands of Cu too high, so any transitions from them begin too low, in a true metal by some tenths of an eV.", "The lowest plasmon is taken as the first energy at which ε₁ rises through zero with an ε₂ under 2, or under 5 if that zero is sharp. The strongest peak of energy loss can lie far higher. Over 8 eV ε₁ often grazes zero, so the plasmon can be many eV wide, and another zero could have counted. Its energy hasn't been tested against measurement."], "values": {"unscreened_plasma_energy_of_free_electrons_eV": 2.63, "least_unscreened_plasma_energy_over_polarisations_eV": 2.4, "polarisation_of_plasmon_and_onset": "along c", "lowest_plasmon_eV": 13.93, "interband_onset_eV": null, "reflectance_percent": {"450 nm": 52, "550 nm": 52, "633 nm": 57, "650 nm": 57}, "permittivity_at_633_nm": {"ε1": 0.3, "ε2": 23}, "interband_ε2": {"0.5 eV": 59, "0.75 eV": 24, "1 eV": 25, "1.25 eV": 34, "1.5 eV": 38, "2 eV": 22, "3 eV": 13, "5 eV": 12}, "colour_CIELAB": {"L*": 78, "a*": 2, "b*": 1, "C*": 2}, "sunlight_absorbed_by_an_opaque_piece_percent": 44, "daylight_through_a_10_nm_film_percent": 22, "width_of_hyperbolic_range_eV": 0.0, "absorption_of_a_small_sphere_in_water_um2_per_um3": {"400 to 700 nm": 14, "700 to 1350 nm": 3.5}, "mean_interband_ε2_from_800_to_2500_nm": 33}, "structure": {"cell": {"a": 7.337, "c": 3.272}, "sites": [["Hf", "3f", 0.4121, 0, 0], ["Cu", "2d", "1/3", "2/3", 0.5], ["In", "3g", 0.761, 0, 0.5]], "relaxed_in": "r²SCAN", "starting_structure": "a calculated one from the Alexandria database"}, "ground_state": {"method": "r²SCAN", "program": "dft", "energy_above_hull_meV_per_atom": 35, "magnetic_order": "none"}, "notes_on_the_results": {"notes": ["The free electrons' plasma energy is 2.63 eV (2.4 across c and 3.0 along c). The plasmon is given for light polarised along c, where the crystal conducts best. That polarisation's ε₁ first rises through zero at 0.33 eV, but with an ε₂ of 52 that is too damped to count as a plasmon. The lowest zero that is sharp, or has little loss, is the plasmon at 13.93 eV.", "Up to 8 eV, the mean ε₂ of the transitions between bands has local peaks of 41 at 1.4 eV and 15 at 4.2 eV. For light polarised along c, the ε₂ of the transitions between bands is already over 1 at 0.3 eV, the lowest energy that is looked at, so no onset is given. A clear window, in which it stays under 1 just above the plasmon, is looked for only where the plasmon lies under 5 eV.", "At 633 nm, by axis, ε is 4.2 + 25i across c and −7.4 + 19i along c. Depending on the polarisation, it reflects 55% across c and 61% along c, a contrast of 7 points by the unrounded values.", "The absorption of a small sphere of it in water has no strong, clear peak between 0.5 and 5 eV, but rises to 46 μm² per μm³ by 5 eV. The sphere's plasmon needs ε₁ near −3.5 and a small ε₂.", "From 1.46 eV to 2.17 eV, ε₁ is negative for one polarisation and positive for another, and that is the widest of several such stretches. But to count as hyperbolic it has to be larger in size than ε₂ in both, and no such range is 0.05 eV wide. Within that stretch it comes nearest at 1.92 eV, where ε is 4.4 + 25i across c and −8.1 + 21i along c."]}, "run_times": {"this_property": ["r²SCAN single point with independent-particle optics (8 atoms, 468 k-points, 138 bands, k·p interpolation between the k-points): 1.9 min on 4 vCPUs (AMD EPYC)."]}}